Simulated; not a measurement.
{"material": "amorphous C₇₆Si₁₃H₁₁ at 2.265 g/cm³", "family": "covalent amorphous films", "design": {"base": "C", "second": "H", "second_percent": 11, "third": "Si", "third_percent": 13, "fourth": null, "fourth_percent": 0, "packing": 78}, "nominal_atomic_percent": {"C": 76.0, "H": 11.0, "Si": 13.0}, "method": "One cell of this glass, which learned potentials quenched from the melt and DFT then relaxed. One cell's values scatter about the glass's. Springs hindered gas molecules from forming while it was hot, and where there is Si they also hinder any O from bonding to C or H. The density is an input. So fast a quench leaves far more dangling bonds than a real film has, and the composition may really crystallise or unmix. VASP then calculated the cells in r²SCAN+rVV10 at one k-point, without spin. A cell counts as relaxed if no force is over 0.15 eV/Å. A learned potential proposes how the ions follow a strain or a field, and directions in which it slides are pinned. That can leave one cell's modulus a fifth too high. The moduli are Voigt's averages, an upper bound. Neighbours are counted within 0.4 Å of the sum of their covalent radii but not across four-membered rings, and their means are over the atoms other than hydrogen. The mean bond length averages each kind of bond's median, and leaves out bonds to hydrogen. The formation energy is from the elements' crystals and molecules, whose runs had their own cutoff and k-meshes, with no correction. The electrons' responses are plain r²SCAN's. The spectrum is of independent electrons on a finer mesh, with the empty bands raised by HSE06's shift. The index is at 633 nm, from ε∞ in a finite field, with that spectrum's dispersion. A defect's absorption can pull a cell's index below √ε∞.", "check_against_measurements": {"summary": "Against measurements on deposited films, at their measured densities, this method's mean error, and its root-mean-square error in a change, were: Young's modulus 15% high and 31% (9 cases, and 4 with no value); index 31% high and 76% (10 cases, and 7 with no value); dielectric constant κ 4% low and 23% (13 cases, and 1 with no value). Over amorphous materials of all sorts, they were 1% high and 2% for 50 bond lengths, and 1% high and 13% for 53 coordination numbers. The index did no better than predicting no change. No formation energy or thermal conductivity was compared.", "properties": {"Young's modulus": {"bar": "missed, with an error in a change of 31%, against a bar of 22% and 143% for predicting no change", "least_change_taken_as_resolved": "37%"}, "dielectric constant κ": {"bar": "missed, with an error in a change of 23%, against a bar of 15% and 40% for predicting no change", "least_change_taken_as_resolved": "27%"}, "mean bond length": {"bar": "missed, with an error in a change of 2.7% among films, against a bar of 2% and 22% for predicting no change", "least_change_taken_as_resolved": "4%"}, "mean coordination number": {"bar": "missed, with an error in a change of 13% (15% among films), against a bar of 10% and 69% for predicting no change", "least_change_taken_as_resolved": "17%"}}, "failed": {"refractive index": "an error in a change of 76%, against a bar of 3.5% and 18% for predicting no change"}}, "atoms_in_the_cell": {"C": 82, "H": 12, "Si": 14}, "density_g_per_cm3": 2.265, "youngs_modulus_gpa": 237.422, "mean_coordination": 3.396, "mean_bond_length_angstrom": 1.625, "formation_energy_ev_per_atom": 0.406, "pressure_gpa": -4.833, "bulk_modulus_gpa": 130.633, "shear_modulus_gpa": 99.167, "hse06_gap_between_levels_at_gamma_ev": 0.255, "failures": ["It gave no response to a field. The electrons didn't reach self-consistency."], "structure_from_the_learned_potential": {"cubic_cell_side_angstrom": 10.064, "positions_angstrom": {"C": [[0.351, 2.077, 5.272], [0.439, 2.579, 3.856], [8.003, 2.046, 1.251], [8.588, 7.834, 1.464], [0.12, 3.59, 8.72], [3.983, 9.852, 5.083], [0.135, 2.645, 7.731], [7.489, 3.344, 3.366], [0.865, 6.921, 3.43], [3.894, 7.219, 7.461], [0.873, 4.569, 0.675], [9.659, 5.057, 8.758], [3.924, 8.237, 8.545], [3.381, 3.808, 3.171], [1.353, 10.015, 4.607], [6.884, 7.211, 8.02], [2.735, 9.546, 4.429], [6.809, 0.912, 3.725], [5.205, 9.226, 4.603], [2.639, 0.067, 9.644], [6.569, 9.86, 4.964], [8.961, 9.67, 3.908], [2.795, 4.882, 3.908], [4.058, 0.598, 6.217], [7.871, 3.193, 2.042], [1.729, 1.126, 9.297], [6.483, 0.428, 6.34], [1.649, 4.657, 1.833], [4.703, 1.718, 2.485], [8.054, 9.002, 4.95], [3.8, 1.577, 1.307], [6.253, 7.823, 9.221], [6.862, 5.273, 4.834], [4.54, 5.516, 5.589], [5.514, 4.707, 0.283], [0.937, 3.431, 9.893], [8.227, 0.532, 3.204], [4.5, 2.895, 3.435], [7.77, 0.772, 6.988], [6.923, 5.348, 0.335], [4.952, 9.613, 0.421], [2.618, 3.629, 1.975], [2.625, 8.715, 9.117], [7.965, 7.516, 4.729], [5.999, 9.915, 1.381], [1.555, 6.765, 8.227], [2.713, 2.507, 1.123], [4.934, 6.576, 6.586], [8.381, 9.715, 9.267], [1.534, 7.809, 9.205], [8.472, 0.894, 1.834], [7.67, 4.678, 3.854], [2.207, 5.885, 6.16], [3.159, 5.389, 5.218], [0.618, 5.757, 7.891], [5.083, 8.243, 3.642], [9.838, 5.445, 0.198], [6.821, 2.409, 4.316], [0.871, 0.887, 5.629], [1.584, 5.452, 3.129], [5.574, 4.647, 5.005], [9.806, 3.003, 6.306], [7.139, 6.62, 5.423], [5.79, 0.798, 2.51], [5.079, 8.61, 9.346], [3.767, 0.359, 0.459], [2.713, 8.589, 3.42], [5.265, 0.8, 6.869], [8.767, 5.291, 3.121], [5.476, 3.26, 4.371], [9.343, 0.814, 9.049], [1.799, 2.329, 0.037], [0.446, 9.371, 3.787], [7.91, 0.891, 8.51], [0.198, 4.372, 5.803], [0.657, 0.239, 6.943], [0.911, 5.296, 6.562], [3.86, 7.906, 3.06], [0.517, 1.149, 8.194], [2.604, 6.72, 7.22], [6.313, 6.916, 6.662], [1.313, 8.329, 2.975]], "H": [[4.811, 5.192, 0.967], [9.481, 1.356, 9.967], [3.326, 4.743, 8.308], [1.45, 2.36, 3.51], [3.161, 1.035, 6.632], [1.36, 9.485, 7.108], [1.197, 8.46, 1.895], [5.245, 1.293, 7.831], [0.972, 6.975, 4.52], [9.859, 2.031, 3.173], [3.827, 7.137, 2.296], [5.971, 7.748, 3.268]], "Si": [[9.011, 7.054, 3.202], [7.811, 2.47, 6.09], [5.125, 2.759, 0.142], [8.977, 9.483, 6.542], [8.38, 4.807, 1.346], [7.221, 2.225, 9.563], [7.709, 5.445, 8.634], [6.678, 3.707, 7.682], [6.89, 7.146, 0.817], [8.575, 8.109, 8.308], [0.188, 4.412, 3.937], [4.667, 4.276, 8.646], [9.855, 7.367, 0.068], [7.878, 9.495, 0.982]]}}, "structure_relaxed_by_dft": {"cubic_cell_side_angstrom": 10.064, "positions_angstrom": {"C": [[0.37, 2.064, 5.266], [0.456, 2.553, 3.843], [8.009, 2.056, 1.252], [8.6, 7.838, 1.469], [0.127, 3.608, 8.702], [3.975, 9.812, 5.135], [0.156, 2.659, 7.718], [7.473, 3.339, 3.359], [0.869, 6.919, 3.421], [3.894, 7.226, 7.463], [0.873, 4.576, 0.667], [9.656, 5.062, 8.737], [3.918, 8.274, 8.526], [3.375, 3.818, 3.174], [1.353, 9.992, 4.633], [6.902, 7.211, 8.023], [2.74, 9.516, 4.466], [6.796, 0.895, 3.741], [5.197, 9.211, 4.631], [2.641, 0.088, 9.62], [6.563, 9.858, 4.978], [8.957, 9.681, 3.911], [2.79, 4.897, 3.903], [4.039, 0.52, 6.317], [7.879, 3.199, 2.042], [1.733, 1.139, 9.28], [6.478, 0.423, 6.367], [1.656, 4.672, 1.831], [4.689, 1.692, 2.491], [8.062, 9.004, 4.964], [3.761, 1.545, 1.338], [6.27, 7.867, 9.223], [6.874, 5.275, 4.843], [4.555, 5.537, 5.549], [5.516, 4.728, 0.262], [0.935, 3.439, 9.894], [8.231, 0.556, 3.222], [4.491, 2.891, 3.442], [7.772, 0.759, 6.996], [6.948, 5.348, 0.288], [4.949, 9.629, 0.402], [2.614, 3.64, 1.98], [2.632, 8.738, 9.088], [7.967, 7.529, 4.718], [5.999, 9.906, 1.372], [1.56, 6.783, 8.215], [2.688, 2.492, 1.142], [4.951, 6.606, 6.568], [8.408, 9.732, 9.269], [1.52, 7.834, 9.174], [8.471, 0.906, 1.842], [7.676, 4.669, 3.869], [2.216, 5.856, 6.168], [3.147, 5.388, 5.228], [0.602, 5.78, 7.861], [5.078, 8.247, 3.646], [9.851, 5.462, 0.192], [6.801, 2.401, 4.312], [0.882, 0.879, 5.639], [1.594, 5.477, 3.109], [5.561, 4.674, 4.982], [9.835, 3.007, 6.288], [7.158, 6.626, 5.422], [5.771, 0.772, 2.521], [5.093, 8.661, 9.321], [3.762, 0.363, 0.465], [2.716, 8.587, 3.424], [5.258, 0.739, 6.943], [8.782, 5.274, 3.139], [5.465, 3.262, 4.359], [9.347, 0.841, 9.047], [1.789, 2.333, 0.048], [0.448, 9.373, 3.796], [7.911, 0.902, 8.509], [0.195, 4.365, 5.794], [0.652, 0.23, 6.957], [0.889, 5.318, 6.545], [3.863, 7.915, 3.043], [0.526, 1.168, 8.191], [2.62, 6.71, 7.244], [6.309, 6.941, 6.653], [1.314, 8.334, 2.974]], "H": [[4.795, 5.26, 0.9], [9.488, 1.399, 9.96], [3.34, 4.696, 8.152], [1.451, 2.326, 3.455], [3.135, 0.921, 6.76], [1.393, 9.508, 7.133], [1.196, 8.48, 1.89], [5.25, 1.179, 7.936], [0.957, 6.967, 4.519], [9.843, 2.02, 3.179], [3.852, 7.174, 2.245], [5.966, 7.763, 3.264]], "Si": [[9.008, 7.049, 3.182], [7.808, 2.46, 6.08], [5.122, 2.82, 0.165], [8.997, 9.465, 6.576], [8.391, 4.831, 1.334], [7.185, 2.19, 9.585], [7.697, 5.439, 8.615], [6.66, 3.665, 7.689], [6.817, 7.146, 0.883], [8.568, 8.112, 8.333], [0.201, 4.39, 3.932], [4.659, 4.244, 8.61], [9.861, 7.374, 0.065], [7.889, 9.488, 0.983]]}}, "run_times": ["melt and quenches on learned NEPs in LAMMPS, and an anneal on PET-MAD-S 1.6, 6 runs (108 to 109 atoms): 3,217 to 7,273 s each on 4 vCPUs (AMD EPYC, Intel Xeon).", "r²SCAN+rVV10 relaxation in VASP, 5 runs (108 to 109 atoms): 199 to 501 s each on 16 vCPUs (AMD EPYC, Intel Xeon).", "a step, with no result, 3 runs: 48 to 2,182 s each on 16 vCPUs (AMD EPYC, Intel Xeon).", "r²SCAN+rVV10 elastic constants in VASP, 5 runs (108 to 109 atoms): 444 to 1,117 s each on 16 vCPUs (AMD EPYC, Intel Xeon).", "HSE06 levels in VASP, 3 runs (108 atoms): 72 to 150 s each on 16 vCPUs (AMD EPYC, Intel Xeon).", "r²SCAN optical spectrum in VASP, 3 runs (108 atoms): 247 to 473 s each on 16 vCPUs (AMD EPYC, Intel Xeon)."]}